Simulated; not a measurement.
{"formula": "Cs4Mg3Cl10", "space_group": "I4/mmm", "property": "relaxed structure and formation energy", "method": {"name": "r²SCAN+rVV10", "program": "dft"}, "notes": ["A learned potential took the relaxation's first steps, and DFT finished it. No distortion of lower symmetry was looked for, except any that an order of spins or orbitals brings, so the crystal may be unstable against one.", "The hull is built from a list of measured and predicted phases of these elements, in the same method. Most of those were relaxed by a learned potential and then loosely by DFT, which in a few left the potential's cell as it was.", "A label such as Cs1 counts that element's sites, in the structure's order.", "The formation energy is relative to bcc Cs, hcp Mg and Cl₂ molecules.", "Our list of phases has no other structure of this formula, so none was compared.", "The gap of a halide in r²SCAN+rVV10 is typically 25 to 35% too narrow, by our tests."], "structure": {"cell": {"a": 5.047, "c": 36.934}, "sites": [["Cs", "4e", 0, 0, 0.2982], ["Cs", "4e", 0, 0, 0.4323], ["Mg", "2a", 0, 0, 0], ["Mg", "4e", 0, 0, 0.1373], ["Cl", "4c", 0, 0.5, 0], ["Cl", "4e", 0, 0, 0.0683], ["Cl", "4e", 0, 0, 0.2044], ["Cl", "8g", 0, 0.5, 0.1359]], "relaxed_in": "r²SCAN+rVV10", "before_relaxation": {"source": "a calculated one from the Alexandria database", "space_group": "I4/mmm", "cell": {"a": 5.147, "c": 37.62}, "sites": [["Cs", "4e", 0, 0, 0.2988], ["Cs", "4e", 0, 0, 0.4323], ["Mg", "2a", 0, 0, 0], ["Mg", "4e", 0, 0, 0.1373], ["Cl", "4c", 0, 0.5, 0], ["Cl", "4e", 0, 0, 0.0678], ["Cl", "4e", 0, 0, 0.2034], ["Cl", "8g", 0, 0.5, 0.1355]]}}, "values": {"formation_energy_eV_per_atom": -2.343, "energy_above_hull_meV_per_atom": 7, "cohesive_energy_eV_per_atom": 3.62, "band_gap_eV": 5.23, "gap_is_direct": false, "least_direct_gap_eV": 5.5, "density_g_per_cm3": 3.38, "volume_Å3_per_atom": 27.67, "magnetic_order": "none", "dimensions_of_bonding": 3, "is_polar": false, "nearest_neighbours_Å": {"Mg–Cl": 2.48, "Cs–Cl": 3.47}, "neighbours": {"Cs1": "9 Cl (1 at 3.47, 4 at 3.51 and 4 at 3.57 Å)", "Cs2": "12 Cl (4 at 3.55, 4 at 3.56 and 4 at 3.57 Å) [CsCl₁₂ cuboctahedron]", "Mg1 and Mg2": "6 Cl at 2.48 to 2.55 Å [MgCl₆ octahedron]", "Cl1, Cl2 and Cl4": "2 Mg at 2.52 to 2.55 Å (178 to 180° apart) and 4 Cs at 3.51 to 3.57 Å", "Cl3": "1 Mg at 2.48 Å and 5 Cs (1 at 3.47 and 4 at 3.57 Å)"}, "lowest_mixture_of_other_formulas": [{"formula": "CsMgCl3", "space_group": "P6_3/mmc", "share_of_atoms": 0.882, "formation_energy_eV_per_atom": -2.352, "structure_is_from": "the Materials Project"}, {"formula": "CsCl", "space_group": "Pm-3m", "share_of_atoms": 0.118, "formation_energy_eV_per_atom": -2.341, "structure_is_from": "the Materials Project"}], "energy_above_that_mixture_meV_per_atom": 7}, "notes_on_the_results": {"notes": ["Through its 6 Cl, Mg1 shares corners with 6 Mg (Mg–Cl–Mg 180°). Through its 6 Cl, Mg2 shares corners with 5 Mg (Mg–Cl–Mg 178 to 180°). That count leaves out Cs.", "The relaxed crystal is itself among the listed phases, one from Alexandria.", "No moments survive from a start with parallel spins.", "The band gap is indirect, from the zone-boundary point k = (0.5, 0.5, 0.5) to Γ. The least direct gap lies at Γ. Here k is in the reciprocal axes of the conventional cell."], "on_the_method": {"known_error": "On compounds with a large volume per atom in our tests, it missed measured formation enthalpies by 0.06 eV per atom and volumes by 1.7% on average. Its competing phases and elements may have used any of our builds. Put on one zero, their energies agreed within 0.13 meV per atom in nine of ten, but about one magnetic run in fifty ended in another state."}}, "run_times": {"relaxation_and_ground_state": ["The learned potential PET-MAD, first guess at the structure, which DFT may not use (17 atoms): 16 s on 4 vCPUs (AMD EPYC).", "r²SCAN+rVV10 single point, 2 runs (17 atoms): 13 s (25 k-points, spin-polarised) and 29 s (81 k-points) on 4 vCPUs.", "r²SCAN+rVV10 relaxation (17 atoms, 25 k-points, 5 steps): 10 s on 4 vCPUs (AMD EPYC 9R45).", "r²SCAN+rVV10 single point with band energies, 2 runs (17 atoms, 25 k-points): 8 s (bands at 12 k-points) and 15 s (bands at 30 k-points) on 4 vCPUs.", "Together these used 6.1 vCPU-minutes."]}}